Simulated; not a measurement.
{"step": "Ta(NH2)Cl4* → Ta(NH2)Cl3* + Cl*", "face": "ε-TaN(10-11)", "about": "Part of a network of reactions for the thermal atomic layer deposition of TaN on itself. The slab was cut from the crystal at rev-vdW-DF2's lattice (a = 5.210, c = 2.913 Å), and is 9.2 Å thick, with its lowest 58% of atoms held and N outermost. In rev-vdW-DF2 it had the lowest surface energy of 12 endings with the film's own formula, of 4 low-index faces that aren't polar, each in its smallest cell. In rev-vdW-DF2's tests of this slab with Cl, CO and an adatom, a finer k-mesh than the energies' moved an energy of adsorption by up to 0.02 eV (0.7%), a wider cell (where the site was the same) by 0.006 eV (0.3%), and more held layers by 0.03 eV (1.1%), where the percentages are of those energies' mean size. Vibrations are taken on a rigid slab, so by the reduced mass the stretch of a bond to one of its N, other than H's, can be a quarter or more too low. The film is taken to be this form of the crystal, though it may grow in another, or be amorphous.", "method": "Plane-wave PAW DFT in our DFT code. rev-vdW-DF2 made the structures and vibrations, from starts that learned potentials proposed, and r²SCAN+rVV10, optB88-vdW and RPBE are single points on those structures. optB88-vdW is close kin to rev-vdW-DF2, so their agreement shows little, and RPBE has no dispersion, so it binds large fragments too weakly. A star marks what is adsorbed. Each fragment is alone in its cell on a clean face, where a film that grows is crowded and rough. Energies are electronic, with no zero-point energy unless they say so. The slab is Ta48N48, with its lowest 56 atoms held, in a cell of 1.12 nm² by 27.5 Å, with a dipole correction. Its k-mesh is 2×2 shifted for structures and 3×3 shifted for energies, which are extrapolated from a Gaussian smearing of 0.2 eV. Each energy had a search for lower electronic states. rev-vdW-DF2's also tested for a magnet, and the other methods have spin only where it found one. Wavenumbers are with the slab held still, so by the reduced mass the stretch of a bond to one of its atoms is too low, by up to about half where that atom is much the lighter. Reactants and products are each at their lowest found, and apart, from runs that aren't among those timed here. Atoms count as bonded within 1.22 times the sum of their covalent radii plus 0.1 Å, and hollows of different stacking aren't told apart.", "search": "The learned potential PET-MAD began 18 scans and 40 guesses with the bonds half made, and refined the lowest, which it also tried at 24 other places. Another learned potential climbed from 32 copies of the lowest tops. A second search began from a low pose of Ta(NH2)Cl4* that DFT had relaxed, and DFT also tried pulling that apart. DFT tried 7 of the lowest paths, and a lower one may exist. Moves between sites and conformers are taken to be faster than the step. One calculator jumped between all these structures, which is the likely cause of any warning on its trajectory's energy.", "known_errors": ["Against 15 barriers of small molecules on Ru, Rh, Ir and NiAl, derived from measurements (three are those of functionals that match molecular beams, one of them RPBE), the mean absolute error was 0.41 eV (46% of the mean size) in rev-vdW-DF2, 0.50 (55%) in r²SCAN+rVV10, 0.35 (39%) in optB88-vdW and 0.16 (18%) in RPBE. On average rev-vdW-DF2 put the 7 from the gas 0.56 eV (77%) too low, the 5 splittings on the surface 0.29 eV (31%) too low and the 3 recombinations 0.28 eV (22%) too high. In rev-vdW-DF2, 29 differences between them of over 0.2 eV (0.87 on average) were 58% off, and 86% had the right sign. So rev-vdW-DF2 missed our pass mark (0.2 eV and 25%, with differences under 50% off and 85% right in sign). RPBE met it. Trends between faces are barely tested. No measured case had a halogen, a precursor or a large ligand, or was on Mo or a silicide.", "In all 26 whole reactions that were checked against tabulated enthalpies (of metal halides, carbonyls and RuO₄), all four methods put the way from the gaseous precursor to the film too far uphill, by a mean 1.6 to 1.9 eV a molecule (47% to 57% of the mean size). Their spread doesn't show this error, and how it's shared among the steps is unknown.", "A random 162 steps were searched again on PET-MAD alone, about three times as hard and from another seed. In rev-vdW-DF2 its top was over 0.1 eV lower (about 14% of a typical barrier) in 24, and that much higher in 11. Only 10 of the lower ones were converged saddles that lead to the products, and those were at most 0.5 eV lower.", "As a test of the program alone, VASP made r²SCAN+rVV10 single points on the same structures for 1099 steps of smaller fragments without spin. Its barriers differed from our DFT code's by a mean 0.004 eV (0.6% of their mean size), and by at most 0.03."], "outcome": "The top is a saddle that was converged on DFT's forces, with a negative curvature along its mode. DFT relaxations from its two sides gave the structures before and after it. Those could stop at 0.05 eV/Å, so either may be a shelf and no true minimum.", "top_above_the_reactants_eV": {"rev-vdW-DF2": 0.07, "r²SCAN+rVV10": 0.05, "optB88-vdW": 0.07, "RPBE": 0.07, "range": "0.02 eV, of values near zero (0.02 eV without RPBE)"}, "reaction_energy_eV": {"rev-vdW-DF2": -1.28, "r²SCAN+rVV10": -1.37, "optB88-vdW": -1.33, "RPBE": -1.43, "range": "0.15 eV, 11% of their mean size (0.09 eV without RPBE)", "signs": "agree"}, "rates": {"about": "By transition-state theory, at kT/h over the highest in free energy of the top and the two sides, with no tunnelling, diffusion or count of equivalent paths. Where two fragments meet, a constant is per site, and is to be multiplied by both coverages. The adsorbate's atoms vibrate harmonically on a rigid slab, with imaginary modes and those under 50 cm⁻¹ raised to that, which understates the entropy of what is loosely bound.", "°C": [200, 300, 400], "forward": {"rev-vdW-DF2_zero_point_change_to_the_top_eV": -0.01, "rev-vdW-DF2_prefactor_over_the_top_at_300_°C_per_s": "3.1e+12", "log10_rate_constant_per_s": {"rev-vdW-DF2": [11.8, 11.9, 12.0], "r²SCAN+rVV10": [12.0, 12.1, 12.1], "optB88-vdW": [11.8, 11.9, 12.0], "RPBE": [11.8, 12.0, 12.1], "range": [0.2, 0.2, 0.1], "range_without_RPBE": [0.2, 0.2, 0.1]}}, "backward": {"rev-vdW-DF2_zero_point_change_to_the_top_eV": 0.0, "rev-vdW-DF2_prefactor_over_the_top_at_300_°C_per_s": "3.8e+11", "log10_rate_constant_per_s": {"rev-vdW-DF2": [-2.7, -0.2, 1.5], "r²SCAN+rVV10": [-3.5, -0.9, 1.0], "optB88-vdW": [-3.3, -0.7, 1.1], "RPBE": [-4.3, -1.5, 0.4], "range": [1.6, 1.3, 1.1], "range_without_RPBE": [0.8, 0.7, 0.5]}}}, "in_rev-vdW-DF2": {"apart": {"Ta(NH2)Cl4*": "Ta to 2 N and 3 Ta; Cl to 1 Ta (×3); N to 2 Ta", "Ta(NH2)Cl3*": "Ta to 2 N and 4 Ta; Cl to 2 Ta; Cl to 1 Ta; N to 1 Ta", "Cl*": "Cl to 2 Ta"}, "along_the_path": {"before": {"eV_against_the_top_on_the_structures_mesh": -0.07, "parting_Ta1–Cl2_Å": 2.64, "bonded": "Ta to 2 N and 3 Ta; Cl to 1 Ta (×3); N to 2 Ta"}, "top": {"eV_against_the_top_on_the_structures_mesh": 0.0, "parting_Ta1–Cl2_Å": 3.08, "bonded": "Ta to 2 N and 3 Ta; Cl to 1 Ta (×3); N to 2 Ta"}, "after": {"eV_against_the_top_on_the_structures_mesh": -1.02, "parting_Ta1–Cl2_Å": 4.59, "bonded": "Ta to 2 N and 3 Ta; Cl to 2 Ta; Cl to 1 Ta (×2); N to 2 Ta"}}, "at_the_top": {"bonds_to_the_slab_Å": {"Ta1–N(s)": [1.97, 2.17], "Ta1–Ta(s)": [2.94, 2.95, 3.05], "Cl2–Ta(s)": [2.5], "Cl4–Ta(s)": [2.45], "Cl5–Ta(s)": [2.54], "N6–Ta(s)": [2.25, 2.31]}, "own_bonds_Å": {"Ta1–Cl2": 3.08, "Ta1–Cl3": 2.37, "Ta1–Cl4": 2.5, "Ta1–Cl5": 2.59, "Ta1–N6": 2.59, "N6–H7": 1.03, "N6–H8": 1.03}, "bader_charge_e": -0.96, "bader_charges_e": {"Ta1": 1.98, "Cl2": -0.63, "Cl3": -0.59, "Cl4": -0.58, "Cl5": -0.58, "N6": -1.34, "H7": 0.38, "H8": 0.4}, "work_function_eV": {"clean": 4.28, "with_it": 5.05}, "d_band_centre_of_the_bonded_atoms_when_clean_eV": 0.92, "largest_move_of_a_slab_atom_Å": 0.15, "wavenumbers_cm-1": "75i 67 77 95 110 125 149 162 180 192 225 240 251 254 286 331 343 394 574 809 852 1459 3236 3386", "structure_Å": "Ta1 0.00 0.00 1.15; Cl2 0.84 2.92 1.64; Cl3 -0.81 0.17 3.37; Cl4 2.37 0.09 1.96; Cl5 0.55 -2.46 1.74; N6 -2.06 1.52 0.78; H7 -2.71 1.00 1.37; H8 -1.49 2.12 1.41; Ta(s) -1.65 0.48 -1.24; Ta(s) 0.37 -2.21 -0.78; N(s) 0.42 1.03 -0.71; Ta(s) 2.56 0.36 -0.47; N(s) -1.25 -1.12 0.11; Ta(s) 0.32 3.11 -0.80; Ta(s) -2.92 3.14 -0.53"}}, "doubts": ["Some of these results are doubtful; see the notes after them."], "notes_on_the_results": {"doubts": ["Ta(NH2)Cl4* is 0.27 eV higher in rev-vdW-DF2 in the lowest pose found with no bond past the usual limit."]}, "run_times": ["a search for a fragment's poses with the learned potential PET-MAD (104 atoms): 694 s on 16 vCPUs (AMD EPYC).", "a search for a step's saddles with the learned potential PET-MAD, 2 runs (104 atoms): 1,123 to 1,224 s each on 16 vCPUs (AMD EPYC, Intel Xeon).", "rev-vdW-DF2 search for a saddle and its ends in our DFT code, with the learned potential PET-MAD choosing the steps, 4 runs (104 atoms): 821 to 3,857 s each on 16 vCPUs (AMD EPYC, Intel Xeon).", "rev-vdW-DF2 relaxation of a slab in our DFT code (96 atoms): 72 s on 16 vCPUs (AMD EPYC).", "rev-vdW-DF2 single point on a slab in our DFT code, with a search for lower electronic states, 3 runs (96 to 104 atoms): 88 to 951 s each on 16 vCPUs (AMD EPYC, Intel Xeon).", "r²SCAN+rVV10 single point on a slab in our DFT code, with a search for lower electronic states, 2 runs (96 to 104 atoms): 280 to 484 s each on 16 vCPUs (AMD EPYC, Intel Xeon).", "optB88-vdW single point on a slab in our DFT code, with a search for lower electronic states, 2 runs (96 to 104 atoms): 127 to 131 s each on 16 vCPUs (AMD EPYC, Intel Xeon).", "RPBE single point on a slab in our DFT code, with a search for lower electronic states, 2 runs (96 to 104 atoms): 103 to 115 s each on 16 vCPUs (AMD EPYC, Intel Xeon).", "searches for saddles and their ends with a learned potential, and not DFT (104 atoms): 24 s on one shared H100.", "rev-vdW-DF2 force constants of an adsorbate by finite differences in our DFT code, 2 runs (104 atoms): 586 to 677 s each on 16 vCPUs (AMD EPYC)."]}